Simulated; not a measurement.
{"formula": "BiIn2GaS6", "space_group": "C2/c", "property": "spin–orbit splittings at the band edges", "method": {"name": "r²SCAN with spin–orbit coupling", "program": "dft", "known_error": "In our tests on 11 semiconductors with no atom heavier than tellurium, r²SCAN's split-off energies were typically 5% under the measured ones (in Carrier and Wei, arXiv:cond-mat/0403409), while its gaps are usually too narrow, and its spin splittings have had only one test against measurement (Sakano et al., arXiv:1205.3005)."}, "notes": ["The bands, and so the gap, were made self-consistent with spin–orbit coupling, with no atom moved.", "The crystal has an inversion, which with time reversal keeps every level twofold, so no band's spins are split.", "Coordinates of k are in the reciprocal axes of the conventional cell.", "The remaining notes are on the crystal's structure and ground state.", "Without spin–orbit coupling, the gap in r²SCAN+rVV10 of a compound of Pb, Bi or Po can be far wider than the real one, as it is in PbTe and Bi₂Te₃.", "With spin–orbit coupling a gap in r²SCAN+rVV10 is usually too narrow, so it needn't be nearer the real one than the gap without."], "caution": "The crystal's structure or ground state is in some doubt; see the notes after the results.", "values": {"r²SCAN_gap_without_the_coupling_eV": 1.73, "r²SCAN_gap_with_the_coupling_eV": 1.47, "valence_top_at": "near k = (1.04, 0, −0.44)", "conduction_bottom_at": "near k = (0.17, 0, 0)", "valence_spin_splitting_meV": 0, "valence_spin_splitting_coefficient_α_eV_Å": 0, "conduction_spin_splitting_meV": 0, "conduction_spin_splitting_coefficient_α_eV_Å": 0}, "structure": {"cell": {"a": 12, "b": 13.015, "c": 6.919, "beta": 112.36}, "sites": [["Bi", "4e", 0, 0.0993, 0.25], ["In", "8f", 0.1201, 0.4141, 0.1547], ["Ga", "4e", 0, 0.8226, 0.25], ["S", "8f", 0.1197, 0.4108, 0.5166], ["S", "8f", 0.1295, 0.2307, 0.0681], ["S", "8f", 0.1307, 0.0661, 0.6771]], "relaxed_in": "r²SCAN+rVV10", "starting_structure": "a calculated one from the Alexandria database"}, "ground_state": {"method": "r²SCAN+rVV10", "program": "dft", "energy_above_hull_meV_per_atom": 92, "magnetic_order": "none"}, "notes_on_the_results": {"notes": ["Without the coupling, neither edge is a threefold level that lies clear of the other bands, so no split-off energy is given.", "The remaining notes are on the crystal's structure and ground state.", "The crystal lies 92 meV per atom above another structure of this formula, one from the Materials Project in space group P2_1/m."]}, "run_times": {"this_property": ["r²SCAN single point (20 atoms, 24 k-points): 15 s on 4 vCPUs (AMD EPYC).", "r²SCAN single point (20 atoms, 72 k-points): 12 s on 16 vCPUs (AMD EPYC).", "r²SCAN single point with band energies, 2 runs (20 atoms, 24 k-points): 9 s (bands at 22 k-points) and 19 s (bands at 68 k-points) on 16 vCPUs (AMD EPYC).", "r²SCAN single point with band energies (20 atoms, 24 k-points, bands at 11 k-points): 19 s on 4 vCPUs (AMD EPYC).", "r²SCAN+SOC single point with band energies (20 atoms, 24 k-points, with a search for the band edges over many further k-points): 24 s on 16 vCPUs (AMD EPYC).", "Together these used 19 vCPU-minutes."]}}